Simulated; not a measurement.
{"formula": "Sc8Ag2Al", "space_group": "C2/m", "property": "Bader charges", "method": {"name": "r²SCAN, with Bader's analysis of an all-electron density by linearised augmented plane waves (LAPW), on the structure that was relaxed by PAW", "program": "The DFT code, after a first analysis in the DFT code", "known_error": "LAPW is used since a first analysis by PAW showed a very flat density between the atoms. There a small change of the density can create, remove or multiply the electrons outside the atoms, and the DFT code warns that even a small error or strain can change an atom's charge by over 1 e. We give no figure for LAPW's own error, and these values are for one functional, one volume and one k-mesh, and for its default basis. A larger basis can still change or remove a faint maximum."}, "notes": ["Sites are numbered by element in the order of the structure's list, and are given only where an element's atoms differ by 0.05 e or more.", "A Bader charge is not an oxidation state: in a salt it's usually smaller, and in an alloy it also counts how the atoms share the space.", "Our own script averages the atoms' charges, and gives any maximum of the density on a bond between two like atoms of a non-metal or metalloid to those atoms.", "Electrons between the atoms, as in an electride, count as an atom's unless the density has a maximum there."], "caution": "The crystal's structure or ground state is in some doubt; see the notes after the results.", "structure": {"cell": {"a": 14.992, "b": 4.791, "c": 7.686, "beta": 118.34}, "sites": [["Sc", "4i", 0.0975, 0, 0.4533], ["Sc", "4i", 0.1823, 0, 0.9541], ["Sc", "4i", 0.3596, 0, 0.8074], ["Sc", "4i", 0.4378, 0, 0.2758], ["Ag", "4i", 0.281, 0, 0.3807], ["Al", "2a", 0, 0, 0]], "relaxed_in": "r²SCAN", "starting_structure": "a calculated one from the Alexandria database"}, "values": {"mean_charges_e": {"Sc": 0.82, "Ag": -2.12, "Al": -2.36}, "charges_of_unlike_sites_e": {"Sc1": 1.13, "Sc2": 0.87, "Sc3": 1.22, "Sc4": 0.08}, "mean_basin_volumes_Å3": {"Sc": 17.4, "Ag": 33.0, "Al": 37.8}}, "ground_state": {"method": "r²SCAN", "program": "dft", "energy_above_hull_meV_per_atom": 75, "magnetic_order": "antiferromagnetic", "kind_of_order_is_decided_in_this_method": false}, "notes_on_the_results": {"notes": ["LAPW finds no maxima of the density that belong to no atom, but a small change of the density could create some.", "A run by PAW on the same build, with a cutoff of 700 eV, has no electrons outside the atoms, and the same charges within 0.01 e.", "The LAPW run was spin-polarised, and its cell of 22 atoms ended with an absolute magnetisation of 3.43 μB, for the first analysis's 3.34. Its warning lost_moment compares with the moments that it began with.", "The remaining notes are on the crystal's structure and ground state.", "The magnetic order is undecided, since the lowest states are too close to rank with confidence. DFT often gives a metal weak moments that the real one lacks, so this one's may not be real."]}, "run_times": {"this_property": ["r²SCAN single point with Bader charges (22 atoms, 240 k-points, spin-polarised): 2.6 min on 16 vCPUs (AMD EPYC).", "r²SCAN all-electron LAPW single point with Bader charges (22 atoms, 240 k-points, spin-polarised): 13 min on 16 vCPUs (Intel Xeon).", "r²SCAN single point with Bader charges (22 atoms, 240 k-points, spin-polarised, 700 eV cutoff): 3.5 min on 16 vCPUs (Intel Xeon).", "Together these used 5.2 vCPU-hours."]}}